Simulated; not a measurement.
{"formula": "Sc14ZrAl", "space_group": "Amm2", "property": "orbital make-up of the electronic states", "method": {"name": "r²SCAN, with Löwdin's projections of the states", "program": "our DFT code", "known_error": "In our tests on 61 crystals, our DFT code and VASP agreed within 0.05 eV on a centre and 1 point on a share nine times in ten, but another choice of orbitals often changes a share by 10 to 60% of itself, and typically moves a centre by 0.1 eV, or by 0.3 for an early metal's d and 0.7 for a metal's p."}, "notes": ["Our DFT code projects the states on free atoms' orbitals, made orthogonal by Löwdin's method, and our own script averages over energy, so counts and shares are approximate.", "A shell's centre is the mean energy of the middle 80% of its filled states, over all its element's atoms, and its marks are the means around their 10% and 90% points. Its count includes its share of the bonds, so a formally empty shell has one too.", "Energies are from the Fermi level, and states are counted down to −17 eV. A shell may have gaps between its marks, so its centre is a mean and needn't be a level. Weight in a distant band can pull a mark far out, and the centre too.", "Densities of states are of both spins, and are converged to about 5%, except beside narrow peaks and in dips. Those at the Fermi level are averaged over about 0.1 eV, so beside a steep edge they take in its tail.", "The rest of the states lies in shells that aren't named, such as most elements' outer s, or in no orbital, as between the atoms. Most metals' empty p shells aren't projected on, so their neighbours' counts and shares take in part of that weight.", "The d shell of Sc is wide enough to take in part of the neighbours' states, so its weight in the filled states and at the Fermi level can be too high."], "caution": "The crystal's structure or ground state is in some doubt; see the notes after the results.", "structure": {"cell": {"a": 9.965, "b": 7.673, "c": 10.092}, "sites": [["Sc", "2a", 0, 0, 0], ["Sc", "2a", 0, 0, 0.4479], ["Sc", "4c", 0.2282, 0, 0.2203], ["Sc", "4c", 0.2794, 0, 0.6551], ["Sc", "4d", 0, 0.2032, 0.7203], ["Sc", "4e", 0.5, 0.2087, 0.1574], ["Sc", "8f", 0.2595, 0.2096, 0.9358], ["Zr", "2b", 0.5, 0, 0.4232], ["Al", "2b", 0.5, 0, 0.879]], "relaxed_in": "r²SCAN", "starting_structure": "a calculated one from the Alexandria database"}, "values": {"filled_shells": {"Sc 3d": {"electrons_per_atom": 1.9, "centre_eV": -0.85, "lower_mark_eV": -2.1, "upper_mark_eV": -0.2}, "Zr 4d": {"electrons_per_atom": 3.2, "centre_eV": -0.95, "lower_mark_eV": -2.1, "upper_mark_eV": -0.3}, "Al 3p": {"electrons_per_atom": 2.8, "centre_eV": -1.86, "lower_mark_eV": -3.5, "upper_mark_eV": -0.5}}, "states_at_the_fermi_level_per_eV_per_atom": 0.97, "mean_states_per_eV_per_atom_in_ranges_from_the_fermi_level": {"−1.5 to 0 eV": 1.2, "−0.3 to 0 eV": 1.25, "0 to 0.3 eV": 0.98, "0 to 1.5 eV": 1.39}, "shares_at_the_fermi_level_percent": {"Sc 3d": 76, "Zr 4d": 8, "Al 3p": 2, "the rest": 15}, "states_at_the_fermi_level_per_eV_per_atom_of_its_element": {"Sc 3d": 0.84, "Zr 4d": 1.23, "Al 3p": 0.28}}, "ground_state": {"method": "r²SCAN", "program": "our DFT code", "energy_above_hull_meV_per_atom": 72, "magnetic_order": "ferrimagnetic", "kind_of_order_is_decided_in_this_method": false}, "notes_on_the_results": {"notes": ["Within 1.5 eV of the Fermi level the density of states, per eV and atom and averaged over about 0.1 eV, is highest (1.70) at −0.45 eV. Within 1.5 eV of the Fermi level it is lowest (0.78) at −1.40 eV.", "The remaining notes are on the crystal's structure and ground state.", "The magnetic order is undecided, since the lowest states are too close to rank with confidence. DFT often gives a metal weak moments that the real one lacks, so this one's may not be real."]}, "run_times": {"this_property": ["Our DFT code, r²SCAN single point with density of states (16 atoms, 144 k-points, 847-point k-mesh for the density of states, spin-polarised): 5.6 min on 16 vCPUs (Intel Xeon)."]}}